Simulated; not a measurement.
{"material": "amorphous SiO₂/largely crystalline HfO₂ with an oxide layer of 75% Be and 25% Ga", "family": "dipole layers between amorphous silica and largely crystalline hafnia", "design": {"dopant": "Ga", "codopant": "Be", "share": 75}, "added_cations_1e14_per_cm2": {"Be": 5.44, "Ga": 1.81}, "method": "Learned potentials made this structure. NEP89 quenched the two films, and PET-MAD relaxed them, and then, with every mass set to 25 u, melted the middle of the stack at 5000 K, held it at 3200 K for 4.5 ps, cooled it to 1400 K in 9 ps and then to 100 K, and relaxed it. r²SCAN at 500 eV (PAW, Γ point, dipole correction) then relaxed it for up to 12 steps, towards 0.12 eV/Å. Atoms tagged 0 stayed where the potentials put them, and those tagged 2 moved as one body. The undoped stacks' and crystalline oxides' values were calculated beforehand in the DFT code, with the same PAW files. A threshold shift is the vacuum step of a blank, which is the same stack with a layer of HfO₂, less this stack's.", "check_against_measurements": "This method missed its check: for six elements, differences between mean shifts were 0.32 V off, where 0.25 was allowed and predicting no change gives 0.44. That supports a large change's direction, and not its size. The other quantities are unchecked. No measured shift was compared for Be. No measured shift was compared for Ga.", "limits": "There is no silicon channel, gate metal or fixed charge, and the layer was put at the interface by hand. The potentials have no explicit long-range electrostatics. PET-MAD's energies favour large dipoles more than r²SCAN's do, so it probably exaggerates differences between layers. The slab's free faces can set its gap. The melt's height is fixed by an assumed volume for each oxide, which the added thickness mostly repeats.", "note": "This is one small glass. Its step scatters from glass to glass by 0.6 to 1.2 V, depending on the layer, so only the mean of many is a prediction. A state's shares are as the DFT code divides it among the atoms, and another division would give other shares.", "zero_of_the_shifts": "The blank only adds HfO₂ to HfO₂, which should shift nothing, yet its vacuum step lies 0.26 ± 0.05 V from that of the stack with no layer, for an unknown cause. So the zero of these shifts is unsure by about that much, and those from the blank were mostly more negative than the measured ones.", "threshold_shift_of_all_cells_V": {"mean": 0.144, "standard_error": 0.078, "cells": 127, "mean_from_the_stack_with_no_layer": 0.412}, "r2SCAN": {"vacuum_step_hafnia_less_silica_eV": -2.896, "slab_gap_eV": 3.225, "highest_filled_state_shares": {"O": 0.95, "Si": 0.03, "Hf": 0.0, "Be": 0.02, "Ga": 0.0}, "lowest_empty_state_shares": {"O": 0.39, "Si": 0.0, "Hf": 0.61, "Be": 0.0, "Ga": 0.0}, "threshold_shift_V": 1.666, "largest_force_left_eV_per_angstrom": 0.119, "dopants": {"Be": {"effective_coordination_number": 3.06, "oxygen_bond_angstrom": 1.565, "share_of_its_oxygens_on_Si": 0.43, "share_of_its_oxygens_on_Hf": 0.57}, "Ga": {"effective_coordination_number": 3.58, "oxygen_bond_angstrom": 1.835, "share_of_its_oxygens_on_Si": 1.0, "share_of_its_oxygens_on_Hf": 0.12}}, "Si_O_Si_bridges": 37, "oxygens_on_one_Si": 22, "O_O_bonds": 0}, "structure_from_the_learned_potentials": {"cell_angstrom": [10.5, 10.5, 28.0], "elements": "O Si O O Si Si O O O O O Si O Si O Si O O Si O O O O Si Si O Si O Si O Si O O O Si Si O O Si O O O Si O Si O Si Si Si O O O Si Si O O O Si O O O O O O O Si O O O O O O O O O Hf Hf O O O O O O O O Hf O O O O O O O Hf O O O O O O Hf Hf O O O O Hf O Hf Hf O O O Hf Hf O O O O Hf O O O Hf O Hf O O O Hf Hf Hf O Hf O Hf O Hf Hf Hf Hf O O Hf Be Be Be O O Ga O O Ga O O O O Be O Be Be", "tags": "10000011001001100010110110111100101010111001000100110000111000100000101021221112222212211222121221111221111112211112122111212222222222111122111111111111111111111", "positions_angstrom": [[8.597, 9.456, 9.714], [5.124, 1.172, 6.29], [5.323, 3.706, 8.628], [8.865, 1.651, 5.993], [7.66, 2.62, 6.512], [10.136, 1.412, 6.963], [6.647, 9.786, 11.898], [10.427, 6.998, 10.203], [8.237, 4.099, 6.26], [4.528, 6.225, 8.634], [1.734, 5.726, 11.817], [8.641, 9.618, 8.12], [7.549, 8.554, 5.269], [2.119, 6.535, 13.178], [3.624, 1.12, 10.132], [0.167, 6.698, 8.654], [8.772, 8.165, 7.418], [3.753, 8.69, 9.095], [2.994, 10.157, 9.528], [9.89, 0.076, 7.842], [2.026, 9.691, 10.689], [2.792, 8.355, 15.525], [0.75, 8.021, 7.858], [0.29, 5.698, 11.131], [9.7, 9.838, 15.333], [2.434, 0.303, 8.154], [8.21, 6.066, 12.798], [7.402, 4.807, 12.144], [2.73, 2.477, 10.467], [3.21, 3.914, 9.823], [5.025, 7.752, 8.679], [9.002, 6.321, 5.45], [6.266, 1.658, 10.366], [10.246, 2.674, 7.992], [8.258, 1.637, 14.163], [6.013, 2.256, 8.825], [9.377, 0.472, 14.196], [3.163, 4.462, 7.231], [10.367, 2.889, 9.647], [2.616, 2.686, 12.061], [7.618, 7.544, 12.319], [3.552, 1.296, 5.91], [1.809, 5.321, 6.929], [10.341, 0.09, 16.689], [9.44, 5.14, 6.478], [1.423, 5.681, 8.482], [2.34, 0.419, 6.544], [5.043, 4.038, 15.585], [8.935, 7.883, 5.81], [7.305, 10.165, 7.396], [5.205, 1.63, 19.032], [4.929, 1.015, 12.714], [4.047, 4.688, 8.623], [1.264, 8.144, 6.309], [5.156, 1.198, 7.928], [0.493, 4.634, 6.208], [6.166, 7.748, 9.787], [6.207, 0.889, 11.819], [7.466, 1.655, 12.67], [9.471, 5.82, 7.956], [0.996, 1.225, 6.139], [10.416, 8.448, 5.405], [9.116, 2.421, 10.587], [2.024, 6.709, 6.062], [6.22, 2.295, 5.8], [6.49, 9.203, 6.348], [7.465, 2.416, 8.116], [5.609, 8.139, 7.203], [9.72, 5.809, 12.311], [2.268, 9.375, 6.022], [1.231, 2.116, 9.967], [5.518, 10.246, 5.613], [4.404, 5.11, 22.681], [4.463, 3.228, 14.366], [6.889, 10.359, 20.914], [8.364, 3.359, 22.301], [6.931, 8.896, 17.153], [10.44, 1.628, 18.94], [5.68, 7.362, 16.863], [1.639, 3.356, 20.915], [4.407, 8.608, 22.678], [6.886, 3.36, 20.918], [9.611, 3.368, 20.713], [4.407, 1.609, 22.678], [1.156, 6.215, 14.444], [5.774, 5.11, 21.208], [4.364, 10.361, 20.721], [2.372, 10.385, 13.431], [5.788, 8.345, 14.234], [1.639, 6.856, 20.917], [1.964, 1.604, 22.728], [9.659, 1.611, 22.667], [7.747, 0.193, 18.087], [0.526, 5.106, 21.2], [2.092, 1.88, 15.255], [7.218, 8.61, 22.729], [1.964, 5.104, 22.73], [5.413, 10.326, 17.019], [5.629, 8.606, 19.1], [7.675, 2.993, 18.144], [4.115, 10.18, 18.573], [0.529, 8.605, 21.198], [4.36, 6.861, 20.722], [3.202, 8.307, 18.125], [8.311, 9.118, 15.718], [2.206, 3.3, 17.991], [9.48, 3.497, 18.504], [6.661, 4.282, 15.57], [4.435, 7.24, 15.073], [0.529, 1.605, 21.197], [7.22, 1.608, 22.728], [1.943, 8.136, 12.909], [7.32, 1.565, 15.449], [6.52, 1.636, 17.299], [1.274, 1.776, 16.935], [1.964, 8.607, 22.728], [8.386, 6.038, 14.414], [6.888, 6.859, 20.919], [1.642, 10.356, 20.912], [8.557, 4.505, 15.609], [5.557, 5.052, 19.067], [4.312, 5.399, 16.059], [9.657, 5.111, 22.674], [4.166, 3.595, 18.659], [9.659, 8.608, 22.669], [8.365, 6.857, 22.302], [4.359, 3.364, 20.723], [9.612, 6.86, 20.713], [7.217, 5.109, 22.731], [3.11, 3.355, 22.307], [8.365, 10.357, 22.299], [5.776, 1.608, 21.207], [9.615, 10.36, 20.713], [3.111, 10.355, 22.304], [0.371, 8.687, 19.122], [3.274, 1.745, 13.603], [0.818, 7.276, 16.933], [4.606, 6.826, 18.544], [3.111, 6.855, 22.307], [5.777, 8.609, 21.206], [9.606, 10.211, 18.615], [10.096, 3.144, 16.646], [8.944, 5.417, 17.419], [9.982, 6.931, 18.42], [1.802, 4.729, 18.386], [0.7, 7.324, 15.338], [2.151, 9.483, 12.15], [8.909, 3.135, 13.934], [0.026, 4.412, 10.213], [8.34, 3.274, 11.963], [3.687, 6.32, 13.51], [0.419, 5.081, 19.043], [7.439, 8.554, 10.681], [4.938, 2.993, 16.899], [3.09, 5.445, 18.663], [0.339, 8.814, 14.821], [8.502, 8.266, 18.292], [1.923, 9.098, 14.24], [2.532, 0.569, 17.943], [2.195, 8.092, 16.97], [6.606, 8.609, 13.046]]}, "structure_after_r2SCAN": {"cell_angstrom": [10.5, 10.5, 28.0], "elements": "O Si O O Si Si O O O O O Si O Si O Si O O Si O O O O Si Si O Si O Si O Si O O O Si Si O O Si O O O Si O Si O Si Si Si O O O Si Si O O O Si O O O O O O O Si O O O O O O O O O Hf Hf O O O O O O O O Hf O O O O O O O Hf O O O O O O Hf Hf O O O O Hf O Hf Hf O O O Hf Hf O O O O Hf O O O Hf O Hf O O O Hf Hf Hf O Hf O Hf O Hf Hf Hf Hf O O Hf Be Be Be O O Ga O O Ga O O O O Be O Be Be", "tags": "10000011001001100010110110111100101010111001000100110000111000100000101021221112222212211222121221111221111112211112122111212222222222111122111111111111111111111", "positions_angstrom": [[8.617, 9.462, 9.716], [5.124, 1.172, 6.29], [5.323, 3.706, 8.628], [8.865, 1.651, 5.993], [7.66, 2.62, 6.512], [10.136, 1.412, 6.963], [6.675, 9.799, 11.885], [10.398, 6.986, 10.201], [8.237, 4.099, 6.26], [4.528, 6.225, 8.634], [1.698, 5.705, 11.785], [8.641, 9.618, 8.12], [7.549, 8.554, 5.269], [2.074, 6.541, 13.123], [3.602, 1.097, 10.15], [0.167, 6.698, 8.654], [8.772, 8.165, 7.418], [3.753, 8.69, 9.095], [2.974, 10.138, 9.516], [9.89, 0.076, 7.842], [1.963, 9.679, 10.643], [2.75, 8.398, 15.457], [0.75, 8.021, 7.858], [0.253, 5.675, 11.107], [9.669, 9.885, 15.246], [2.434, 0.303, 8.154], [8.178, 6.069, 12.76], [7.34, 4.818, 12.137], [2.712, 2.464, 10.442], [3.198, 3.896, 9.804], [5.025, 7.752, 8.679], [9.002, 6.321, 5.45], [6.246, 1.665, 10.364], [10.246, 2.674, 7.992], [8.256, 1.678, 14.096], [6.013, 2.256, 8.825], [9.38, 0.517, 14.106], [3.163, 4.462, 7.231], [10.346, 2.868, 9.636], [2.606, 2.706, 12.037], [7.614, 7.552, 12.293], [3.552, 1.296, 5.91], [1.809, 5.321, 6.929], [10.287, 0.147, 16.607], [9.44, 5.14, 6.478], [1.423, 5.681, 8.482], [2.34, 0.419, 6.544], [5.013, 4.056, 15.48], [8.935, 7.883, 5.81], [7.305, 10.165, 7.396], [5.142, 1.719, 18.954], [4.915, 0.957, 12.709], [4.047, 4.688, 8.623], [1.264, 8.144, 6.309], [5.156, 1.198, 7.928], [0.493, 4.634, 6.208], [6.155, 7.76, 9.799], [6.194, 0.885, 11.803], [7.426, 1.692, 12.646], [9.471, 5.82, 7.956], [0.996, 1.225, 6.139], [10.416, 8.448, 5.405], [9.084, 2.407, 10.57], [2.024, 6.709, 6.062], [6.22, 2.295, 5.8], [6.49, 9.203, 6.348], [7.465, 2.416, 8.116], [5.609, 8.139, 7.203], [9.68, 5.755, 12.289], [2.268, 9.375, 6.022], [1.206, 2.1, 9.978], [5.518, 10.246, 5.613], [4.288, 5.206, 22.594], [4.468, 3.219, 14.266], [6.772, 10.454, 20.826], [8.247, 3.455, 22.213], [6.855, 8.98, 17.015], [10.367, 1.699, 18.87], [5.584, 7.447, 16.8], [1.522, 3.452, 20.827], [4.29, 8.704, 22.59], [6.77, 3.456, 20.83], [9.495, 3.463, 20.626], [4.29, 1.704, 22.591], [1.121, 6.223, 14.4], [5.658, 5.206, 21.121], [4.248, 10.457, 20.634], [2.313, 10.394, 13.379], [5.789, 8.374, 14.198], [1.523, 6.951, 20.83], [1.848, 1.7, 22.641], [9.542, 1.707, 22.579], [7.654, 0.241, 17.996], [0.409, 5.202, 21.112], [2.081, 1.948, 15.197], [7.102, 8.706, 22.642], [1.847, 5.199, 22.642], [5.335, 10.421, 16.91], [5.545, 8.707, 19.021], [7.626, 3.046, 18.084], [4.055, 10.276, 18.473], [0.412, 8.701, 21.11], [4.244, 6.957, 20.635], [3.119, 8.405, 18.052], [8.267, 9.183, 15.615], [2.126, 3.382, 17.925], [9.422, 3.575, 18.425], [6.639, 4.255, 15.502], [4.397, 7.284, 14.983], [0.413, 1.701, 21.109], [7.103, 1.704, 22.64], [1.877, 8.137, 12.853], [7.342, 1.587, 15.401], [6.466, 1.716, 17.205], [1.224, 1.848, 16.844], [1.848, 8.703, 22.641], [8.346, 6.077, 14.379], [6.772, 6.954, 20.831], [1.525, 10.452, 20.824], [8.53, 4.524, 15.533], [5.464, 5.145, 18.989], [4.309, 5.432, 15.935], [9.541, 5.207, 22.586], [4.09, 3.679, 18.556], [9.543, 8.703, 22.582], [8.248, 6.953, 22.214], [4.243, 3.46, 20.636], [9.495, 6.956, 20.625], [7.101, 5.204, 22.644], [2.993, 3.451, 22.22], [8.249, 10.453, 22.211], [5.66, 1.704, 21.119], [9.498, 10.455, 20.625], [2.995, 10.451, 22.217], [0.265, 8.771, 19.039], [3.257, 1.734, 13.541], [0.751, 7.345, 16.86], [4.521, 6.926, 18.47], [2.994, 6.951, 22.22], [5.661, 8.705, 21.119], [9.517, 10.295, 18.52], [10.045, 3.193, 16.569], [8.885, 5.462, 17.352], [9.892, 7.008, 18.325], [1.728, 4.813, 18.31], [0.641, 7.345, 15.265], [2.07, 9.487, 12.098], [8.911, 3.17, 13.88], [-0.008, 4.395, 10.19], [8.308, 3.312, 11.901], [3.648, 6.357, 13.44], [0.354, 5.172, 18.97], [7.45, 8.559, 10.655], [4.868, 3.043, 16.817], [3.013, 5.546, 18.534], [0.293, 8.838, 14.753], [8.414, 8.329, 18.17], [1.88, 9.104, 14.176], [2.463, 0.651, 17.87], [2.125, 8.175, 16.891], [6.612, 8.623, 13.002]]}, "run_times": ["melt and quench of 2 cells with the learned potential PET-MAD, 64 runs (161 atoms): 1,880 to 5,848 s each on 4 vCPUs (AMD EPYC, Intel Xeon).", "r²SCAN relaxation, 127 runs (161 atoms): 128 to 845 s each on 16 vCPUs (AMD EPYC, Intel Xeon).", "HSE06 single point, 4 runs (161 atoms): 317 to 617 s each on 16 vCPUs (AMD EPYC)."]}